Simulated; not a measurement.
{"formula": "LaCeAsO2", "space_group": "I4mm", "property": "band gap", "method": {"name": "HSE06, without phonons or spin–orbit coupling, but for the values that name the coupling", "program": "dft", "known_error": "In our three tests on gaps that end in an empty f level, HSE06 without spin–orbit coupling lay 0 to 1.1 eV above the measured optical gap."}, "notes": ["The change that spin–orbit coupling makes to the gap is from HSE06 made self-consistent with it.", "Coordinates of k are in the reciprocal axes of the conventional cell."], "caution": "The crystal's structure or ground state is in some doubt; see the notes after the results.", "structure": {"cell": {"a": 3.912, "c": 12.587}, "sites": [["La", "2a", 0, 0, 0], ["Ce", "2a", 0, 0, 0.2974], ["As", "2a", 0, 0, 0.6544], ["O", "4b", 0, 0.5, 0.3907]], "relaxed_in": "r²SCAN", "starting_structure": "a calculated one from the Alexandria database"}, "values": {"band_gap_eV": 0.54, "gap_type": "direct", "valence_top_at": "Γ", "conduction_bottom_at": "Γ", "least_direct_gap_eV": 0.54, "band_gap_with_spin_orbit_eV": 0.32, "gap_type_with_spin_orbit": "indirect, but nearly direct", "valence_top_with_spin_orbit_at": "near k = (0.02, 0.01, 0.03)", "conduction_bottom_with_spin_orbit_at": "near k = (0.05, 0.03, 0.14)", "least_direct_gap_with_spin_orbit_eV": 0.34}, "ground_state": {"method": "r²SCAN", "program": "dft", "energy_above_hull_meV_per_atom": 25, "band_gap_eV": 0.29, "magnetic_order": "none"}, "notes_on_the_results": {"notes": ["The conduction bands are as low at the zone-boundary point k = (0, 0, 1), to within 0.01 eV.", "The remaining notes are on the crystal's structure and ground state.", "One compound that might be among its lowest competing phases, Ce₁₆O₂₇ (from the Materials Project, space group P1, with 86 atoms in its primitive cell), went uncalculated, so the energy above the hull may be too low."]}, "run_times": {"this_property": ["HSE06 single point with band energies, 10 runs (5 atoms, 147 k-points): from 39 s (bands at 3 k-points) to 2.9 min (bands at 6 k-points) on 16 vCPUs (Intel Xeon), summing to 14 min.", "HSE06 single point (5 atoms, 147 k-points): 46 s on 16 vCPUs (Intel Xeon).", "r²SCAN+SOC single point with band energies (5 atoms, 147 k-points, with a search for the band edges over many further k-points): 12 s on 16 vCPUs (Intel Xeon).", "HSE06+SOC single point with band energies, 3 runs (5 atoms, 147 k-points): from 3.9 min (bands at 3 k-points) to 11 min (bands at 10 k-points) on 16 vCPUs (Intel Xeon), summing to 23 min.", "Together these used 10 vCPU-hours."]}}